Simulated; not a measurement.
{"material": "amorphous Ag₂₀Te₅₁S₂₉", "family": "selector and phase-change alloys", "design": {"base": "Te", "second": "Ag", "second_percent": 20, "third": "S", "third_percent": 29, "fourth": null, "fourth_percent": 0}, "nominal_atomic_percent": {"Ag": 20.0, "S": 29.0, "Te": 51.0}, "method": "One cell of this glass, which learned potentials quenched from the melt and DFT then relaxed. One cell's values scatter about the glass's. The melts were cooled under a load, which was chosen to bring six trial glasses near their measured densities. So fast a quench leaves more disorder than a real glass has, and the composition may really crystallise or unmix. VASP then calculated the cells in r²SCAN+rVV10 at one k-point, without spin. A cell counts as relaxed if no force is over 0.15 eV/Å. A learned potential proposes how the ions follow a strain or a field, and directions in which it slides are pinned. That can leave one cell's modulus a fifth too high. The moduli are Voigt's averages, an upper bound. Neighbours are counted within 0.4 Å of the sum of their covalent radii but not across four-membered rings, and their means are over the atoms. The mean bond length averages each kind of bond's median. The formation energy is from the elements' crystals and molecules, whose runs had their own cutoff and k-meshes, with no correction. The electrons' responses are plain r²SCAN's. The spectrum is of independent electrons on a finer mesh, with the empty bands raised by HSE06's shift. Tauc's line is fitted where α is 100,000 to 400,000 per cm. The index is at 1550 nm, from that spectrum alone. The index leaves out the defects' absorption, below the Tauc gap or under 0.25 eV in r²SCAN. A nearly gapless cell's index can be a fifth from the others'.", "check_against_measurements": {"summary": "Against measurements on chalcogenide films and glasses, this method's mean error, and its root-mean-square error in a change, were: density 3% low and 4% (32 cases, and 1 with no value); Young's modulus 14% low and 20% (32 cases); index 7% high and 11% (18 cases); dielectric constant κ 4% high and 24% (8 cases, and 2 with no value); Tauc gap 22% low and 29% (27 cases). Over amorphous materials of all sorts, they were 1% high and 2% for 50 bond lengths, and 1% high and 13% for 53 coordination numbers. Between like materials the Tauc gap did no better than predicting no change. There were too few cases to judge dielectric constant κ. No formation energy or thermal conductivity was compared.", "properties": {"density": {"bar": "met", "least_change_taken_as_resolved": "10%"}, "Young's modulus": {"bar": "missed, with an error in a change of 20%, against a bar of 13% and 44% for predicting no change", "least_change_taken_as_resolved": "22%"}, "refractive index": {"bar": "missed, with an error in a change of 11%, against a bar of 3.5% and 22% for predicting no change", "least_change_taken_as_resolved": "13%"}, "mean bond length": {"bar": "missed, with an error in a change of 2.7% among films, against a bar of 2% and 22% for predicting no change", "least_change_taken_as_resolved": "4%"}, "mean coordination number": {"bar": "missed, with an error in a change of 13% (15% among films), against a bar of 10% and 69% for predicting no change", "least_change_taken_as_resolved": "17%"}}, "failed": {"Tauc gap, between like materials": "an error in a change of 29%, against a bar of 9% and 24% for predicting no change"}}, "atoms_in_the_cell": {"Ag": 20, "S": 29, "Te": 51}, "density_g_per_cm3": 5.623, "youngs_modulus_gpa": 25.418, "mean_coordination": 3.2, "mean_bond_length_angstrom": 2.689, "formation_energy_ev_per_atom": 0.082, "bulk_modulus_gpa": 24.627, "shear_modulus_gpa": 9.57, "failures": [], "structure_from_the_learned_potential": {"cubic_cell_side_angstrom": 13.97, "positions_angstrom": {"Ag": [[12.392, 13.439, 5.23], [11.626, 10.482, 11.382], [11.473, 0.236, 2.412], [4.032, 8.675, 8.086], [2.337, 5.162, 6.783], [12.821, 1.25, 11.556], [0.982, 7.404, 2.918], [4.6, 4.015, 1.584], [12.537, 2.68, 7.487], [7.384, 0.975, 7.988], [3.606, 11.934, 5.843], [6.559, 11.593, 5.162], [3.146, 0.649, 5.269], [6.146, 8.882, 0.396], [8.789, 11.367, 1.032], [2.513, 9.862, 2.293], [10.517, 6.133, 1.483], [6.063, 0.829, 0.8], [1.566, 5.819, 12.504], [11.139, 8.093, 7.55]], "S": [[4.372, 8.831, 4.615], [7.919, 12.621, 8.885], [10.53, 0.098, 9.922], [6.047, 7.569, 6.947], [13.372, 2.132, 5.182], [9.019, 9.028, 8.626], [9.039, 2.608, 1.47], [11.351, 6.944, 3.91], [4.398, 12.306, 8.346], [10.072, 3.121, 4.627], [13.447, 8.774, 10.937], [8.305, 5.788, 12.587], [0.647, 6.963, 6.183], [11.408, 9.566, 13.804], [3.288, 6.247, 10.748], [7.249, 3.268, 6.834], [0.418, 2.196, 9.112], [4.366, 3.542, 4.012], [6.396, 6.479, 8.653], [2.988, 9.475, 6.017], [0.561, 9.68, 3.829], [10.735, 4.231, 6.178], [9.441, 6.464, 11.043], [7.997, 2.106, 13.837], [6.803, 5.02, 0.948], [2.786, 11.438, 13.412], [10.421, 1.396, 8.335], [3.864, 6.981, 3.997], [8.358, 4.616, 2.146]], "Te": [[13.661, 7.75, 8.552], [8.249, 4.935, 8.239], [8.993, 13.174, 3.258], [5.912, 5.832, 11.795], [3.625, 11.735, 11.012], [7.13, 7.751, 2.769], [9.885, 12.392, 12.653], [10.536, 10.37, 3.268], [4.38, 11.74, 3.086], [1.036, 13.206, 6.493], [0.174, 13.374, 3.154], [6.121, 8.68, 11.492], [12.297, 4.841, 9.491], [11.829, 4.197, 13.786], [12.224, 12.249, 9.201], [13.523, 10.962, 2.014], [3.203, 8.847, 10.61], [6.53, 11.945, 11.647], [12.898, 7.833, 0.642], [12.142, 10.408, 5.774], [6.35, 10.942, 8.08], [7.141, 1.412, 3.465], [9.884, 0.147, 6.02], [6.099, 11.803, 0.435], [1.953, 3.074, 4.823], [13.337, 5.71, 4.501], [5.032, 5.387, 5.575], [9.085, 8.52, 0.719], [2.152, 4.324, 9.454], [0.424, 12.944, 11.005], [3.7, 0.349, 2.227], [12.192, 2.895, 3.136], [10.901, 3.258, 11.339], [1.933, 0.334, 8.985], [1.119, 2.933, 1.927], [4.735, 0.934, 12.085], [6.382, 2.37, 10.338], [0.419, 10.468, 7.811], [5.845, 0.245, 5.686], [3.426, 8.318, 0.312], [3.641, 3.324, 12.977], [9.644, 6.456, 5.844], [9.131, 8.94, 10.997], [12.948, 6.58, 12.077], [4.482, 3.234, 8.366], [12.156, 13.49, 13.752], [2.388, 5.864, 1.159], [0.767, 3.029, 12.996], [2.062, 13.679, 13.9], [8.234, 9.424, 4.711], [9.877, 11.56, 7.258]]}}, "structure_relaxed_by_dft": {"cubic_cell_side_angstrom": 14.15, "positions_angstrom": {"Ag": [[12.613, 0.172, 5.327], [11.974, 10.519, 11.657], [11.525, 0.471, 2.619], [4.16, 8.772, 8.146], [1.897, 5.187, 6.853], [13.072, 1.09, 11.616], [0.527, 7.456, 2.586], [4.516, 3.848, 1.565], [12.497, 2.545, 7.631], [7.385, 0.95, 8.157], [3.526, 11.981, 5.612], [6.421, 11.896, 4.57], [3.201, 0.669, 5.382], [5.99, 8.944, 0.328], [9.2, 11.329, 1.021], [2.483, 9.635, 2.621], [10.103, 6.062, 0.642], [6.22, 1.046, 1.055], [1.617, 5.76, 12.762], [11.253, 8.112, 7.994]], "S": [[4.235, 8.754, 4.601], [7.776, 12.845, 9.153], [10.958, 0.077, 10.217], [6.184, 7.641, 6.931], [13.534, 2.573, 5.327], [9.144, 9.273, 8.841], [9.251, 2.739, 1.677], [11.445, 7.185, 4.167], [4.36, 12.482, 7.984], [10.166, 3.282, 4.715], [13.826, 8.869, 11.291], [8.41, 5.763, 12.521], [0.569, 7.26, 6.318], [11.709, 9.698, 14.139], [3.243, 6.293, 10.917], [7.314, 3.297, 7.2], [0.585, 2.09, 8.899], [4.475, 3.603, 4.048], [6.471, 6.663, 8.724], [3.04, 9.517, 6.106], [0.271, 9.728, 3.738], [10.759, 4.349, 6.309], [9.597, 6.598, 11.127], [8.358, 1.913, 0.14], [6.747, 4.811, 0.766], [3.446, 11.698, 13.311], [10.537, 1.376, 8.705], [3.744, 6.816, 4.296], [8.323, 4.759, 1.977]], "Te": [[13.858, 7.881, 8.88], [8.332, 5.09, 8.478], [9.091, 13.432, 3.402], [5.951, 5.871, 11.783], [4.482, 11.905, 11.114], [7.017, 7.885, 2.823], [10.404, 12.502, 13.016], [10.453, 10.622, 3.439], [4.111, 11.899, 2.913], [1.001, 13.261, 6.101], [0.266, 13.608, 3.27], [6.087, 8.692, 11.69], [12.492, 4.816, 9.544], [11.97, 4.195, 13.811], [12.55, 12.331, 9.336], [13.456, 11.238, 2.096], [3.328, 8.734, 10.686], [7.268, 12.423, 12.075], [12.472, 7.571, 0.753], [12.296, 10.43, 5.938], [6.358, 11.206, 8.139], [7.196, 1.576, 3.667], [10.049, 0.057, 6.069], [6.547, 11.923, 0.644], [2.131, 3.191, 4.86], [13.441, 5.976, 4.703], [5.409, 5.413, 5.562], [8.726, 8.498, 0.785], [2.003, 4.167, 9.44], [0.734, 13.062, 11.008], [3.746, 0.436, 2.064], [12.359, 3.137, 3.241], [11.17, 3.217, 11.35], [2.165, 0.259, 9.056], [1.134, 3.022, 2.042], [5.153, 1.001, 12.515], [6.414, 2.419, 10.489], [0.311, 10.488, 7.842], [5.908, 0.257, 5.725], [3.297, 8.554, 0.319], [3.657, 3.363, 13.096], [9.799, 6.621, 6.083], [9.392, 9.1, 11.19], [13.205, 6.58, 12.289], [4.533, 3.473, 8.419], [12.363, 14.051, 0.037], [2.436, 6.025, 1.227], [0.897, 2.743, 13.181], [2.242, 13.761, 13.808], [8.102, 9.734, 4.752], [10.166, 11.684, 7.388]]}}, "run_times": ["melt and quench on the learned potential PET-MAD-S 1.6 (with VASP's single points, to correct its pressure), 6 runs (100 atoms): 7,090 to 7,393 s each on 4 vCPUs (AMD EPYC).", "r²SCAN+rVV10 relaxation in VASP, 6 runs (100 atoms): 822 to 2,060 s each on 16 vCPUs (AMD EPYC, Intel Xeon).", "a step, with no result, 4 runs: 100 to 131 s each on 16 vCPUs (AMD EPYC, Intel Xeon).", "r²SCAN+rVV10 elastic constants in VASP, 6 runs (100 atoms): 1,023 to 2,757 s each on 16 vCPUs (AMD EPYC, Intel Xeon).", "HSE06 levels in VASP, 4 runs (100 atoms): 261 to 413 s each on 16 vCPUs (AMD EPYC, Intel Xeon).", "r²SCAN optical spectrum in VASP, 4 runs (100 atoms): 406 to 899 s each on 16 vCPUs (AMD EPYC, Intel Xeon)."]}